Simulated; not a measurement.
{"reaction": "AlH2(SMe) → AlH + MeSH", "what": "Reductive elimination of H–SMe from dihydrido(methanethiolato)aluminium, in the gas", "ligands": {"SMe": "methanethiolato"}, "about": "Each species is calculated as one uncharged molecule in vacuum, in its lowest form found, whatever its form in a real solid, liquid or vapour. Molecules are chosen to fill series, and some have never been made.", "series": ["Reductive elimination of H–SMe from MH2(SMe), in the gas", "Reductive elimination of H–X from AlH2X, in the gas"], "method": {"program": "The DFT code, in Gaussian basis sets, with all electrons and scalar relativity (X2C).", "structures": "Shapes, conformers and spins were searched with the learned potential OrbMol-v2. The lowest few of each spin were then relaxed in PBE0-D3(BJ), which also gave the harmonic vibrations. That used x2c-TZVPPall on C and H, and the energies' basis on other atoms.", "energies": "Single points on those structures, each with a search for lower electronic states, in x2c-TZVPPall (quadruple zeta from K on) with added diffuse functions, and with no counterpoise correction. Open shells are unrestricted, and so is a singlet where that lowers it. Each species has the spin that is lowest in ωB97M-V, which is the main method. ωB97M(2) is a double hybrid.", "CCSD(T)": "On restricted Hartree–Fock orbitals, in x2c-TZVPPall, plus MP2's change on going to x2c-QZVPPall with added diffuse functions. Hf to Hg instead have cc-pwCVTZ-PP and cc-pwCVQZ-PP, with core potentials. The valence is correlated, with any shells just under it, and the rest is frozen. It isn't extrapolated to a complete basis.", "thermal_terms": "An ideal gas at 1 bar, of rigid rotors with PBE0-D3(BJ)'s unscaled harmonic vibrations. The entropy of modes under about 100 cm⁻¹ is damped by Grimme's formula. Only one conformer counts, so entropies and free energies of floppy molecules are rough. All the methods share these terms, and the spin–orbit shift.", "charges_and_bond_orders": "Intrinsic charges and spin populations come from the DFT code's own form of intrinsic atomic orbitals, and bond orders are Wiberg–Mayer indices in similar orbitals.", "spin_orbit_coupling": "Only degenerate radicals' first-order lowering is counted, from their PBE0 orbitals, or for a free atom from the DFT code's built-in PBE atom."}, "check_against_measurements": "This reaction counts as unchecked, as the check had too few cases like it. On 16 measured enthalpies of reductive elimination (of H2, CH4, SiH4 or a halogen, mostly from groups 13 and 14), ωB97M-V is off by a mean of 11 kJ/mol (3.7%), and passes the marks that were set beforehand.", "check_of_the_search": "Of 139 random reactions that were searched again, with 2.5 times the effort and other random starts, 0 of 263 species and 2 of 32 saddles came out over 4 kJ/mol lower. The largest fall in a barrier was 41 kJ/mol (13%). The reaction enthalpies moved by a mean of 0.1 kJ/mol (0.04%). That leaves out 1 whose repeat hadn't ended.", "doubts": ["Some of these results are doubtful; see the notes after them."], "products_less_reactants": {"enthalpy_at_298_K_kJ_per_mol": {"ωB97M-V": 217.1, "PBE0-D3(BJ)": 229.1, "r²SCAN-D4": 246.5, "ωB97M(2)": 219.3, "CCSD(T)": 219.1}, "agreement": "The 5 values agree on its sign. They span 29 kJ/mol, or 14% of ωB97M-V's.", "its_parts_kJ_per_mol": {"ωB97M-V electronic energy": 220.8, "spin–orbit shift": 0.0, "PBE0-D3(BJ) zero-point energy": -7.1, "heating to 298 K": 3.4}, "PBE0-D3(BJ)_entropy_at_298_K_J_per_mol_K": 133, "ωB97M-V_Gibbs_energy_at_1_bar_kJ_per_mol": {"298 K": 177, "500 K": 150, "700 K": 124}, "D3(BJ)_dispersion's_part_of_PBE0's_value_kJ_per_mol": 5.3}, "barrier": {"path": "One step, in the reactant's spin, in which a hydrogen moves from the centre to the ligand, which leaves. No other mechanism was searched, and one may be faster.", "search": "It's the lowest found in 16 tries with the learned potential OrbMol-v2, refined in PBE0-D3(BJ). It was followed downhill to both sides in PBE0-D3(BJ) too.", "check_against_measurements": "This reaction counts as unchecked, as the check had too few cases like it. A check on 9 measured activation energies (of β-hydride elimination from alkyls of B, Al and Ga, and of the decay of SiH4, Si2H6 and GeH4) missed its marks, as only 5 gave a saddle in PBE0. With ωB97M-V added for such saddles, 9 of the same cases give one, and ωB97M-V is off by a mean of 10 kJ/mol (6.3%), and most on Si2H6, whose saddle lies under its products. Its changes between like molecules are 83% off, and too few are clear for a verdict.", "from_the_separate_reactants_to_the_saddle_without_tunnelling": {"enthalpy_at_298_K_kJ_per_mol": {"ωB97M-V": 268.9, "PBE0-D3(BJ)": 246.9, "r²SCAN-D4": 243.3, "ωB97M(2)": 272.8, "CCSD(T)": 259.1}, "agreement": "The 5 values agree on its sign. They span 30 kJ/mol, or 11% of ωB97M-V's.", "its_parts_kJ_per_mol": {"ωB97M-V electronic energy": 276.6, "spin–orbit shift": 0.0, "PBE0-D3(BJ) zero-point energy": -7.2, "heating to 298 K": -0.4}, "PBE0-D3(BJ)_entropy_at_298_K_J_per_mol_K": 4, "ωB97M-V_Gibbs_energy_at_1_bar_kJ_per_mol": {"298 K": 268, "500 K": 267, "700 K": 266}, "D3(BJ)_dispersion's_part_of_PBE0's_value_kJ_per_mol": -0.4}, "saddle_in_PBE0-D3(BJ)": {"imaginary_wavenumber_cm⁻¹": 1012, "breaking": [{"bond": "Al–H", "length_Å": 1.692, "order": 0.61}, {"bond": "Al–S", "length_Å": 2.394, "order": 0.93}], "forming": [{"bond": "S–H", "length_Å": 1.718, "order": 0.36}], "moving_hydrogen's_intrinsic_charge_e": -0.02, "centre's_intrinsic_charge_e": 0.31, "atoms_Å": "Al 0.000 0.000 0.000; H -1.046 -0.875 -0.842; H 0.004 0.156 1.685; C -0.619 2.376 2.141; S -1.534 0.917 1.593; H 0.411 2.329 1.769; H -0.624 2.433 3.228; H -1.105 3.257 1.728"}}, "rates": {"method": "Transition-state theory for this one path, with no tunnelling or recrossing. It's capped where the step or its reverse would outrun the collisions of hard spheres 5 Å across. It's the forward rate alone, in the high-pressure limit, so a small molecule at a reactor's pressure can be far slower, and a surface far faster. The rates aren't checked against measurements, and an error of 10 kJ/mol changes one 8-fold at 300 °C. The methods share their entropies, whose error can be tenfold too, and isn't in the spread.", "200 °C": {"log10_of_the_rate_per_s": {"ωB97M-V": -16.5, "PBE0-D3(BJ)": -14.1, "r²SCAN-D4": -13.6, "ωB97M(2)": -16.9, "CCSD(T)": -15.4}, "spread_across_methods_in_powers_of_ten": 3.3, "in_ωB97M-V": {"set_by": "the saddle", "ΔH_kJ_per_mol": 268, "log10_of_the_prefactor_of_exp(−ΔH/RT)_per_s": 13.1}}, "300 °C": {"log10_of_the_rate_per_s": {"ωB97M-V": -11.2, "PBE0-D3(BJ)": -9.2, "r²SCAN-D4": -8.9, "ωB97M(2)": -11.6, "CCSD(T)": -10.3}, "spread_across_methods_in_powers_of_ten": 2.7, "in_ωB97M-V": {"set_by": "the saddle", "ΔH_kJ_per_mol": 268, "log10_of_the_prefactor_of_exp(−ΔH/RT)_per_s": 13.2}}, "400 °C": {"log10_of_the_rate_per_s": {"ωB97M-V": -7.5, "PBE0-D3(BJ)": -5.8, "r²SCAN-D4": -5.5, "ωB97M(2)": -7.8, "CCSD(T)": -6.8}, "spread_across_methods_in_powers_of_ten": 2.3, "in_ωB97M-V": {"set_by": "the saddle", "ΔH_kJ_per_mol": 267, "log10_of_the_prefactor_of_exp(−ΔH/RT)_per_s": 13.2}}}, "species": [{"species": "AlH2(SMe)", "name": "dihydrido(methanethiolato)aluminium", "formula": "CH5AlS", "spin": "singlet", "starts_relaxed": {"by the learned potential": 24, "by DFT, until clearly higher": 3}, "in_PBE0-D3(BJ)": {"bonds_to_the_centre": [{"ligand": "H", "count": 2, "distances_Å": {"Al–H": 1.579}, "bond_order": 0.93, "relaxed_force_constant_N_per_m": 216, "ligand's_intrinsic_charge_e": -0.21}, {"ligand": "SMe", "count": 1, "distances_Å": {"Al–S": 2.167}, "bond_order": 1.15, "relaxed_force_constant_N_per_m": 232, "ligand's_intrinsic_charge_e": -0.23}], "angles_degrees": {"H–Al–H": [125], "H–Al–S": [117, 118]}, "centre's_charge_e": {"intrinsic": 0.68, "Bader": 2.22}, "dipole_moment_D": 1.44, "highest_filled_level_eV": -7.23, "orbital_gap_eV": 5.9, "zero_point_energy_kJ_per_mol": 138.0, "entropy_at_298_K_J_per_mol_K": 308, "strongest_harmonic_infrared_bands_[cm⁻¹,km/mol]": [[473, 49], [574, 152], [755, 275], [1919, 124], [1946, 204]], "atoms_Å": "Al 0.000 0.000 0.000; H -0.493 -1.232 -0.855; H 1.390 0.735 -0.182; C -0.376 2.122 2.251; S -1.329 0.739 1.544; H 0.586 2.240 1.756; H -0.215 1.929 3.310; H -0.953 3.038 2.137"}}, {"species": "AlH", "name": "aluminium monohydride", "formula": "HAl", "spin": "singlet", "spins_tried": ["singlet", "triplet"], "starts_relaxed": {"by the learned potential": 14, "by DFT, until clearly higher": 2}, "in_PBE0-D3(BJ)": {"bonds_to_the_centre": [{"ligand": "H", "count": 1, "distances_Å": {"Al–H": 1.665}, "bond_order": 0.94, "relaxed_force_constant_N_per_m": 153, "ligand's_intrinsic_charge_e": -0.26}], "centre's_charge_e": {"intrinsic": 0.26, "Bader": 0.78}, "dipole_moment_D": 0.12, "highest_filled_level_eV": -5.83, "orbital_gap_eV": 4.01, "zero_point_energy_kJ_per_mol": 9.8, "entropy_at_298_K_J_per_mol_K": 188, "strongest_harmonic_infrared_bands_[cm⁻¹,km/mol]": [[1635, 704]], "atoms_Å": "Al 0.000 0.000 0.000; H -1.273 0.524 0.938"}}, {"species": "MeSH", "name": "methanethiol", "formula": "CH4S", "smiles": "CS", "spin": "singlet"}], "notes_on_the_results": {"doubts": ["The DFT code warned of the saddle in ωB97M-V (changed spin), so that method's value is less sure.", "The DFT code warned of the saddle in ωB97M(2) (changed spin), so that method's value is less sure.", "The DFT code warned of the saddle in r²SCAN-D4 (changed spin, unstable start), so that method's value is less sure."]}, "run_times": ["search over shapes, conformers and spins, with the learned potential OrbMol-v2, 3 runs (2 to 8 atoms): 13 to 34 s each on 4 vCPUs (AMD EPYC, Intel Xeon).", "PBE0-D3(BJ) relaxations and vibrations, in the DFT code, 3 runs (2 to 8 atoms): 14 to 115 s each on 4 vCPUs (AMD EPYC).", "single points in four functionals, with PBE0's charges and bond orders, in the DFT code, 4 runs (2 to 8 atoms): 17 to 75 s each on 4 vCPUs (AMD EPYC).", "CCSD(T) in a triple-zeta basis, and MP2 in a quadruple-zeta one, in the DFT code, 2 runs (8 atoms): 16 to 17 s each on 8 vCPUs (AMD EPYC).", "CCSD(T) in a triple-zeta basis, and MP2 in a quadruple-zeta one, in the DFT code, 2 runs (2 to 6 atoms): 6 to 13 s each on 4 vCPUs (AMD EPYC).", "search for the saddle point, with the learned potential OrbMol-v2 (8 atoms): 65 s on 4 vCPUs (AMD EPYC).", "PBE0-D3(BJ) saddle search and vibrations, in the DFT code (8 atoms): 193 s on 4 vCPUs (AMD EPYC)."]}